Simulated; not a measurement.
{"formula": "PuBr3·6H2O", "space_group": "P2/c", "property": "band gap", "method": {"name": "HSE06, without phonons or spin–orbit coupling", "program": "dft", "known_error": "We have no test on such magnets, and in our tests on four magnetic dioxides of actinides HSE06 missed the measured gap by 0.3 eV on average."}, "notes": ["Spin–orbit coupling, which is left out, splits a partly filled f shell, and may change this gap markedly.", "The remaining notes are on the crystal's structure and ground state.", "A partly filled 5f shell has several states in r²SCAN, and a calculation can end in one that is up to 0.1 eV per atom above the lowest, with another gap and another ranking of the magnetic orders.", "r²SCAN puts the filled 5f levels of plutonium too high and the empty ones too low, so the real gap may be much wider than r²SCAN's, as it was by 1.5 to 2 eV in our tests of three dioxides.", "r²SCAN+rVV10 can choose the wrong magnetic order, or give one to a crystal that really has none."], "caution": "The crystal's structure or ground state is in some doubt; see the notes after the results.", "values": {"band_gap_eV": 3.57, "gap_type": "direct", "valence_top_at": "Γ", "conduction_bottom_at": "Γ", "least_direct_gap_eV": 3.57, "band_gap_with_spin_orbit_eV": null}, "structure": {"cell": {"a": 8.138, "b": 6.692, "c": 12.533, "beta": 127.39}, "sites": [["Pu", "2e", 0, 0.1772, 0.25], ["O", "4g", 0.0559, 0.4318, 0.1372], ["O", "4g", 0.2676, 0.0661, 0.2271], ["O", "4g", 0.3321, 0.3175, 0.4363], ["H", "4g", 0.0279, 0.4455, 0.8947], ["H", "4g", 0.1949, 0.4757, 0.1716], ["H", "4g", 0.2502, 0.0957, 0.1441], ["H", "4g", 0.3304, 0.0661, 0.7536], ["H", "4g", 0.3707, 0.3436, 0.5256], ["H", "4g", 0.459, 0.2675, 0.4531], ["Br", "2f", 0.5, 0.6334, 0.25], ["Br", "4g", 0.2087, 0.161, 0.9507]], "relaxed_in": "r²SCAN+rVV10", "starting_structure": "a measured one from the Crystallography Open Database"}, "ground_state": {"method": "r²SCAN+rVV10", "program": "dft", "energy_above_hull_meV_per_atom": 0, "band_gap_eV": 0.95, "band_gap_with_spin_orbit_eV": 0.63, "magnetic_order": "ferromagnetic", "kind_of_order_is_decided_in_this_method": false}, "notes_on_the_results": {"notes": ["Both edges belong to the majority spin.", "HSE06 with spin–orbit coupling isn't set up here for magnets. The change that the coupling makes in r²SCAN+rVV10 would leave a gap of 3.25 eV, but what it does to this partly filled shell there needn't hold in HSE06.", "The remaining notes are on the crystal's structure and ground state.", "The ground state's moments on plutonium are the spins alone, without the orbital moments that spin–orbit coupling brings. The real moments on plutonium, and their order, may be quite different, or they may vanish.", "The magnetic order is undecided, since the lowest states are too close to rank with confidence."]}, "run_times": {"this_property": ["HSE06 single point with band energies (44 atoms, 18 k-points, bands at 6 k-points, spin-polarised): 14 min on 16 vCPUs (AMD EPYC).", "HSE06 single point with band energies (44 atoms, 18 k-points, bands at 6 k-points, spin-polarised): 6.1 min on 32 vCPUs (AMD EPYC).", "PBEsol+U single point, 2 runs (44 atoms, 8 k-points, spin-polarised): 24 to 51 s each on 4 vCPUs (Intel Xeon).", "PBEsol+U search for the lowest filling of the orbitals (44 atoms, 8 k-points, spin-polarised, light settings): 6.8 min on 4 vCPUs (Intel Xeon).", "Together these used 7.4 vCPU-hours."]}}